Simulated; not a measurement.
{"formula": "KCoCl3", "space_group": "P6_3/mmc", "property": "magnetic ground state among collinear orders", "method": {"name": "r²SCAN+U (U = 2.3 eV on Co)", "program": "dft", "known_error": "On oxides and halides with a U in our tests, it told rightly whether a magnet has a net moment or is an antiferromagnet in 158 of 184, missed measured ordered moments by 0.3 μB on average, and gave an order to 10 of 11 that really have none. Its competing phases and elements may have used any of our builds. Put on one zero, their energies agreed within 0.13 meV per atom in nine of ten, but about one magnetic run in fifty ended in another state."}, "notes": ["The moments are spins alone, and a site's is that within a sphere whose radius is about 0.4 of its atom's shortest bond.", "In our tests on five chlorides and bromides, the gap in r²SCAN with a U was up to 1.5 eV too narrow."], "caution": "Some of these results are doubtful; see the notes after them.", "structure": {"cell": {"a": 6.929, "c": 5.931}, "sites": [["K", "2c", "1/3", "2/3", 0.25], ["Co", "2a", 0, 0, 0], ["Cl", "6h", 0.8375, 0.675, 0.25]], "relaxed_in": "r²SCAN+U (U = 2.3 eV on Co)", "starting_structure": "a calculated one from the Open Quantum Materials Database"}, "values": {"magnetic_order": "antiferromagnetic", "kind_of_order_is_decided_in_this_method": true, "net_moment_μB_per_formula_unit": 0.0, "site_moments_μB": {"Co": [2.66, -2.66]}, "list_of_orders": [{"order": "the ground state's order (spins opposed in all of the Co–Co pairs at 2.98 Å and 2/3 at 6.92 Å)", "energy_meV_per_magnetic_atom": -8.6}, {"order": "spins opposed in all of the Co–Co pairs at 2.98 Å and none at 6.92 Å", "energy_meV_per_magnetic_atom": -7.8}, {"order": "spins opposed in half of the Co–Co pairs at 2.98 Å and 2/3 at 6.92 Å", "energy_meV_per_magnetic_atom": -5.2}, {"order": "spins opposed in half of the Co–Co pairs at 2.98 Å and none at 6.92 Å", "energy_meV_per_magnetic_atom": -4.1}, {"order": "parallel spins", "energy_meV_per_magnetic_atom": 0}]}, "ground_state": {"method": "r²SCAN+U", "program": "dft", "energy_above_hull_meV_per_atom": 22}, "notes_on_the_results": {"notes": ["By their coarse meshes of k-points, the list's energies can be several meV off.", "Another structure of this formula, one built by analogy with a form of KMnCl₃, in space group Pnma, lies 22 meV per atom below the crystal.", "Spins are opposed in all of the Co–Co pairs at 2.97 Å. The spins form alternating (102) layers, 2.7 Å apart.", "This is the lowest state found from seven collinear starts. The list's distances and energies, per Co, are from rougher runs with fewer k-points, on the structure relaxed from parallel spins. With the two compared states relaxed and with the full k-points, this state lies 9.4 meV per Co below parallel spins. The list leaves out further states, from −1.4 up.", "The electrons with a U may settle in several states, and this is the lowest that a search found in this cell."]}}